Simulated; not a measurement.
{"formula": "V4W4Mo", "space_group": "I4/mmm", "property": "plasma frequency and Fermi velocity", "method": {"name": "r²SCAN", "program": "The DFT code and BoltzTraP2 26.3.1", "known_error": "In our tests on 28 metals, its plasma frequencies missed the measured ones by 13% in the median and were mostly too high, most of all in the magnets Fe and FeSn, at 1.7 and 2.6 times the measured."}, "notes": ["BoltzTraP2 interpolated the bands from 383 irreducible k-points. The sums over the Fermi surface are at 300 K, without spin–orbit coupling. The plasma frequency is Drude's, unscreened. All electrons are taken to have one mean free path λ, which isn't calculated. Correlations that make electrons heavier are left out."], "values": {"plasma_frequency_eV": 5.96, "rms_fermi_velocity_1e5_m_per_s": 5.05, "resistivity_times_mean_free_path_1e-16_ohm_m2": 7.86, "lowest_plasma_frequency_eV": 5.63, "highest_plasma_frequency_eV": 6.58, "resistivity_times_mean_free_path_along_best_axis_1e-16_ohm_m2": 6.48, "resistivity_times_mean_free_path_along_worst_axis_1e-16_ohm_m2": 8.8}, "structure": {"cell": {"a": 9.238, "c": 3.103}, "sites": [["V", "8i", 0.3378, 0, 0], ["W", "8h", 0.3321, 0.3321, 0], ["Mo", "2a", 0, 0, 0]], "relaxed_in": "r²SCAN", "starting_structure": "a calculated one from the Alexandria database"}, "ground_state": {"method": "r²SCAN", "program": "dft", "energy_above_hull_meV_per_atom": 42, "magnetic_order": "none"}, "notes_on_the_results": {"notes": ["The plasma frequency is 5.63 eV in the ab plane and 6.58 along c, with a root mean square of 5.96. On their own k-mesh, these sums have 0.79 states per eV and atom at the Fermi level.", "The resistivity times λ is 8.80 × 10⁻¹⁶ Ω m² in the ab plane and 6.48 along c, with a harmonic mean of 7.86."]}, "run_times": {"this_property": ["r²SCAN single point with band energies (9 atoms, 375 k-points, bands at 78 k-points): 16 s on 4 vCPUs (AMD EPYC).", "r²SCAN single point with band energies, 4 runs (9 atoms, 375 k-points): from 8 s (bands at 159 k-points) to 14 s (bands at 320 k-points) on 16 vCPUs (AMD EPYC), summing to 46 s.", "BoltzTraP2, band interpolation and Boltzmann transport, 3 runs (9 atoms, 11 bands): from 11 s (78 irreducible k-points) to 13 s (159 irreducible k-points) on 4 vCPUs (AMD EPYC), summing to 35 s.", "Together these used 16 vCPU-minutes."]}}